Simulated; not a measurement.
{"formula": "Ba2CoBr6", "space_group": "P2_1/c", "property": "magnetic ordering temperature, exchange couplings and magnons", "method": {"name": "r²SCAN+U+rVV10 (U = 2.3 eV on Co) fit to collinear orders' energies, with a classical Monte Carlo", "program": "The DFT code and UppASD 6.0.2", "known_error": "On oxides and fluorides with a U it was mostly too low, and came within a quarter of the measured ordering temperature for 7 of 9 in our first test but only 1 of 11 in a second, where it gave 0.1 to 2 times the measured one, and it was far too high for a ferromagnetic iodide."}, "notes": ["These values belong to the calculated collinear order, which may well not be the real one, and another order would have others.", "The couplings are from the energies of collinear orders, with the relaxed crystal held. 13 runs were made, in cells of up to 36 atoms. The k-meshes have 12 to 24 points.", "The magnons are from linear spin-wave theory without anisotropy.", "The Curie–Weiss temperature is much rougher than an ordering temperature, and can have the wrong sign where couplings compete.", "A coupling's neighbours are the number of such pairs that an atom of its first site has, on average.", "With the same couplings, quantum spins S would have mean-field and Curie–Weiss temperatures (S + 1)/S times as large as these classical ones.", "With a U the couplings and magnons may still be too strong. Classical spins order too low, which can hide that in the temperature.", "The remaining notes are on the crystal's structure and ground state.", "In our tests on five chlorides and bromides, the gap in r²SCAN with a U was up to 1.5 eV too narrow.", "r²SCAN+U+rVV10 can choose the wrong magnetic order, or give one to a crystal that really has none."], "structure": {"cell": {"a": 6.874, "b": 8.14, "c": 12.057, "beta": 123.54}, "sites": [["Ba", "4e", 0.287, 0.1025, 0.7431], ["Co", "2a", 0, 0, 0], ["Br", "4e", 0.1665, 0.0136, 0.25], ["Br", "4e", 0.2098, 0.7074, 0.045], ["Br", "4e", 0.3601, 0.1678, 0.0426]], "relaxed_in": "r²SCAN+U+rVV10 (U = 2.3 eV on Co)", "starting_structure": "a calculated one from the Alexandria database"}, "values": {"neel_temperature_K": 3.1, "mean_field_temperature_K": 4.1, "curie_weiss_temperature_K": -4.8, "model_keeps_the_order": true, "magnon_bandwidth_meV": 0.77, "fastest_magnon_speed_km_per_s": 0.59, "slowest_magnon_speed_km_per_s": 0.33, "mean_spins_with_what_they_induce_μB": {"Co": 3.0}, "chief_couplings": [{"pair": "Co–Co", "distance_Å": 6.87, "neighbours": 2, "spins": "parallel", "J_meV": -0.04}, {"pair": "Co–Co", "distance_Å": 7.27, "neighbours": 4, "spins": "opposed", "J_meV": -0.15}, {"pair": "Co–Co", "distance_Å": 7.37, "neighbours": 4, "spins": "opposed", "J_meV": -0.14}, {"pair": "Co–Co", "distance_Å": 8.14, "neighbours": 2, "spins": "parallel", "J_meV": 0.0}]}, "ground_state": {"method": "r²SCAN+U+rVV10", "program": "dft", "energy_above_hull_meV_per_atom": 10, "magnetic_order": "antiferromagnetic"}, "notes_on_the_results": {"notes": ["They are fitted to E = −Σ J e·e over pairs of unit vectors, so a positive J favours parallel spins. There are 4 couplings, out to 8.1 Å, which take in those of longer bonds. The fit misses the energies by 0.00 meV per spin, where those energies span 1.2 meV per spin.", "All of one atom's couplings add up to: Co +1.06 meV. In such a sum each counts as positive where it favours this order. In the model, parallel spins lie 1.2 meV per spin above this order, with the structure held.", "In the model this order is stable against every small turn, so no spiral, canting or other order lies lower."]}, "run_times": {"this_property": ["r²SCAN+U+rVV10 single point, 13 runs (spin-polarised): from 16 s (18 atoms, 24 k-points) to 57 s (36 atoms, 12 k-points) on 16 vCPUs, summing to 6.6 min.", "UppASD, classical Heisenberg Monte Carlo temperature scan with the model's ground state and spin waves (2 spins and 12 couplings per cell, supercells of some thousands of spins): 28 s on 16 vCPUs (AMD EPYC).", "Together these used 1.9 vCPU-hours."]}}